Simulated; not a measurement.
{"formula": "Np2H4S", "space_group": "R-3m", "property": "orbital make-up of the electronic states", "method": {"name": "r²SCAN, with Löwdin's projections of the states", "program": "our DFT code", "known_error": "In our tests on 61 crystals, our DFT code and VASP agreed within 0.05 eV on a centre and 1 point on a share nine times in ten, but another choice of orbitals often changes a share by 10 to 60% of itself, and typically moves a centre by 0.1 eV, or by 0.3 for an early metal's d and 0.7 for a metal's p."}, "notes": ["Our DFT code projects the states on free atoms' orbitals, made orthogonal by Löwdin's method, and our own script averages over energy, so counts and shares are approximate.", "A shell's centre is the mean energy of the middle 80% of its filled states, over all its element's atoms, and its marks are the means around their 10% and 90% points. Its count includes its share of the bonds, so a formally empty shell has one too.", "Energies are from the valence-band top, and states are counted down to −12 eV, or −17 for Np 6d and S 3p. A shell may have gaps between its marks, so its centre is a mean and needn't be a level. Weight in a distant band can pull a mark far out, and the centre too.", "In reality the 5f states of Np are much changed by spin–orbit coupling and by correlation, which are left out, so their figures are only a rough guide.", "The shares of the highest filled and the lowest empty state are means over any states that are degenerate with them. Those within 0.3 eV can differ, since a flatter band nearby can outweigh that state.", "The rest of the states lies in shells that aren't named, such as most elements' outer s, or in no orbital, as between the atoms. Most metals' empty p shells aren't projected on, so their neighbours' counts and shares take in part of that weight.", "The d shell of Np is wide enough to take in part of the neighbours' states, so its weight in the filled states can be too high.", "The remaining notes are on the crystal's structure and ground state.", "A partly filled 5f shell has several states in r²SCAN, and a calculation can end in one that is up to 0.1 eV per atom above the lowest, with another gap and another ranking of the magnetic orders.", "The ground state's moments on neptunium are the spins alone, without the orbital moments that spin–orbit coupling brings. The real moments on neptunium, and their order, may be quite different, or they may vanish.", "r²SCAN puts the filled 5f levels of neptunium too high and the empty ones too low, so the real gap may be much wider than r²SCAN's.", "r²SCAN can choose the wrong magnetic order, or give one to a crystal that really has none."], "caution": "The crystal's structure or ground state is in some doubt; see the notes after the results.", "values": {"filled_shells": {"Np 6d": {"electrons_per_atom": 2.1, "centre_eV": -4.21, "lower_mark_eV": null, "upper_mark_eV": -2.2}, "Np 5f": {"electrons_per_atom": 4.2, "centre_eV": -0.54, "lower_mark_eV": -2.1, "upper_mark_eV": -0.1}, "H 1s": {"electrons_per_atom": 1.0, "centre_eV": -4.06, "lower_mark_eV": -6.0, "upper_mark_eV": -2.9}, "S 3p": {"electrons_per_atom": 4.4, "centre_eV": -3.92, "lower_mark_eV": -5.4, "upper_mark_eV": -3.0}}, "shares_within_0.3_eV_of_the_valence_band_top_percent": {"Np 5f": 93, "Np 6d": 4, "S 3p": 2, "H 1s": 1}, "shares_within_0.3_eV_of_the_conduction_band_bottom_percent": {"Np 5f": 68, "Np 6d": 24, "H 1s": 2, "S 3p": 2, "the rest": 4}, "shares_of_the_highest_filled_state_percent": {"Np 5f": 96, "Np 6d": 3, "S 3p": 2}, "shares_of_the_lowest_empty_state_percent": {"Np 5f": 70, "Np 6d": 21, "H 1s": 4, "the rest": 5}}, "structure": {"cell": {"a": 3.834, "c": 21.261}, "sites": [["Np", "6c", 0, 0, 0.2445], ["H", "6c", 0, 0, 0.1359], ["H", "6c", 0, 0, 0.4331], ["S", "3a", 0, 0, 0]], "relaxed_in": "r²SCAN", "starting_structure": "a calculated one from the Alexandria database"}, "ground_state": {"method": "r²SCAN", "program": "our DFT code", "energy_above_hull_meV_per_atom": 47, "magnetic_order": "antiferromagnetic"}, "notes_on_the_results": {"notes": ["Part of Np 6d lies far down, among the s bands, which pull its lower mark down to −7.9 eV, so that isn't given as a value.", "The remaining notes are on the crystal's structure and ground state.", "A distortion to a lower symmetry shifts atoms by up to 0.01 Å, which is averaged out in the structure that is given."]}, "run_times": {"this_property": ["Our DFT code, r²SCAN single point with density of states (14 atoms, 160 k-points, 1,080-point k-mesh for the density of states, spin-polarised): 2.8 min on 16 vCPUs (Intel Xeon)."]}}